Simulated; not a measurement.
{"formula": "Ti2Co3Sn", "space_group": "P-3m1", "property": "Mössbauer parameters", "of": {"nucleus": "119Sn"}, "method": {"name": "r²SCAN", "program": "dft", "known_error": "In our tests its isomer shifts missed 27 measured ones by 0.12 mm/s on average, and its splittings were typically a quarter off, and too large for tin(II)."}, "notes": ["The parameters are for atoms at rest. Velocities are for the γ ray of 23.87 keV. The splitting has the sign of eQVzz, for the excited level's tabulated quadrupole moment Q of −132 mb (Stone, IAEA, INDC(NDS)-0833, 2021).", "The hyperfine field rests on the calculated magnetic order, leaves out its orbital and dipolar parts, and isn't given as a value. At Sb in Pd₂MnSb it was 15% too large (Phys. Rev. C 13, OSTI 7362589).", "The isomer shift is against CaSnO₃ or SnO₂, from the density at the nucleus by a straight line that is fitted to the measured shifts of 27 sites. How well it ranks similar crystals hasn't been tested.", "Spin–orbit coupling is left out, which can move the gradients at and beside Sn. In our tests it moved some heavy elements' by next to nothing, and Bi's in Bi₂Se₃ by over half.", "The gradients are those of the magnetic state, whose order, uneven filling of the orbitals or slight distortion can give a site a gradient or an asymmetry that the structure's symmetry forbids.", "The remaining notes are on the crystal's structure and ground state.", "r²SCAN can give a metal moments that are too large, or that the real one lacks, and can choose the wrong order."], "structure": {"cell": {"a": 4.257, "c": 10.508}, "sites": [["Ti", "1a", 0, 0, 0], ["Ti", "1b", 0, 0, 0.5], ["Ti", "2d", "1/3", "2/3", 0.1681], ["Co", "2c", 0, 0, 0.2395], ["Co", "2d", "1/3", "2/3", 0.4184], ["Co", "2d", "1/3", "2/3", 0.9246], ["Sn", "2d", "1/3", "2/3", 0.6683]], "relaxed_in": "r²SCAN", "starting_structure": "a calculated one from the Alexandria database"}, "values": {"sites": {"Sn": {"isomer_shift_mm_per_s": 1.19, "quadrupole_splitting_mm_per_s": -0.14, "Vzz_1e21_V_per_m2": 1.65, "asymmetry": 0, "Vzz_axis": "along c (towards a neighbouring Co)", "contact_hyperfine_field_T": null}}}, "ground_state": {"method": "r²SCAN", "program": "dft", "energy_above_hull_meV_per_atom": 0, "magnetic_order": "ferromagnetic"}, "notes_on_the_results": {"notes": ["At Sn the calculation gives a contact hyperfine field of +28.5 T, counted as positive along the crystal's net spin moment.", "By Löwdin's projections, Sn's valence shell holds 1.36 s and 3.42 p electrons, of which the p orbital along the axis of Vzz holds 1.13 electrons, and the two across it 1.15 each on average. These counts move charge from anions to cations, so they compare only between sites with like neighbours, and to about 0.03 electron. In our tests an imbalance of under 0.2 electron followed the gradient poorly. In a few test crystals an s electron was worth about +3.6 mm/s of shift, and a p electron −0.4."]}, "run_times": {"this_property": ["r²SCAN single point with electric field gradients, 2 runs (12 atoms, spin-polarised): 47 s (576 k-points) and 51 s (1,125 k-points) on 16 vCPUs.", "r²SCAN single point (12 atoms, 576 k-points, spin-polarised): 33 s on 16 vCPUs (AMD EPYC).", "Together these used 35 vCPU-minutes."]}}